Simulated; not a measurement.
{"formula": "BeAlSiO4(OH)", "space_group": "P2_1/c", "property": "Bader charges", "method": {"name": "r²SCAN, with Bader's analysis of the density", "program": "our DFT code", "known_error": "In our tests on over 100 crystals, our DFT code's and VASP's mean charges of an element differed by 0.01 e in the median, and by about 0.3 e at most, in perchlorates, where our DFT code's match a calculation with all the electrons."}, "notes": ["Sites are numbered by element in the order of the structure's list, and are given only where an element's atoms differ by 0.05 e or more.", "A Bader charge is not an oxidation state: in a salt it's usually smaller, and in an alloy it also counts how the atoms share the space.", "Our own script averages the atoms' charges, and gives any maximum of the density on a bond between two like atoms of a non-metal or metalloid to those atoms.", "The remaining notes are on the crystal's structure and ground state.", "The gap in r²SCAN is typically 20 to 30% too narrow, by our tests."], "structure": {"cell": {"a": 4.632, "b": 14.328, "c": 4.778, "beta": 100.26}, "sites": [["Be", "4e", 0.043, 0.1989, 0.3262], ["Al", "4e", 0.4574, 0.555, 0.2486], ["H", "4e", 0.512, 0.2043, 0.4783], ["Si", "4e", 0.0362, 0.6004, 0.6771], ["O", "4e", 0.0261, 0.7002, 0.8434], ["O", "4e", 0.1517, 0.6229, 0.3789], ["O", "4e", 0.2631, 0.5324, 0.8815], ["O", "4e", 0.2891, 0.0532, 0.8991], ["O", "4e", 0.3789, 0.168, 0.3418]], "relaxed_in": "r²SCAN", "starting_structure": "a measured one from the Crystallography Open Database"}, "values": {"mean_charges_e": {"Be": 1.76, "Al": 2.61, "H": 0.6, "Si": 3.33, "O": -1.66}, "charges_of_unlike_sites_e": {"O1": -1.71, "O2": -1.71, "O3": -1.7, "O4": -1.7, "O5": -1.48}, "mean_basin_volumes_Å3": {"Be": 1.4, "Al": 3.2, "H": 2.3, "Si": 2.7, "O": 13.7}}, "ground_state": {"method": "r²SCAN", "program": "our DFT code", "energy_above_hull_meV_per_atom": 0, "magnetic_order": "none"}, "run_times": {"this_property": ["Our DFT code, r²SCAN single point with Bader charges (36 atoms, 120 k-points): 16 s on 16 vCPUs (AMD EPYC)."]}}